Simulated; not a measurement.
{"formula": "Zr3N4", "space_group": "Pnma", "property": "Bader charges", "method": {"name": "r²SCAN, with Bader's analysis of the density", "program": "our DFT code", "known_error": "In our tests on over 100 crystals, our DFT code's and VASP's mean charges of an element differed by 0.01 e in the median, and by about 0.3 e at most, in perchlorates, where our DFT code's match a calculation with all the electrons."}, "notes": ["Sites are numbered by element in the order of the structure's list, and are given only where an element's atoms differ by 0.05 e or more.", "A Bader charge is not an oxidation state: in a salt it's usually smaller, and in an alloy it also counts how the atoms share the space.", "Our own script averages the atoms' charges, and gives any maximum of the density on a bond between two like atoms of a non-metal or metalloid to those atoms.", "The remaining notes are on the crystal's structure and ground state.", "The gap in r²SCAN is typically 20 to 30% too narrow, by our tests."], "values": {"mean_charges_e": {"Zr": 2.36, "N": -1.77}, "charges_of_unlike_sites_e": {"N1": -1.74, "N2": -1.8, "N3": -1.84, "N4": -1.7}, "mean_basin_volumes_Å3": {"Zr": 10.8, "N": 13.6}}, "structure": {"cell": {"a": 9.798, "b": 3.282, "c": 10.818}, "sites": [["Zr", "4c", 0.0691, 0.25, 0.1249], ["Zr", "4c", 0.1069, 0.25, 0.5936], ["Zr", "4c", 0.2308, 0.25, 0.8529], ["N", "4c", 0.0059, 0.25, 0.7745], ["N", "4c", 0.2625, 0.25, 0.2151], ["N", "4c", 0.3568, 0.25, 0.4818], ["N", "4c", 0.397, 0.25, 0.9723]], "relaxed_in": "r²SCAN", "starting_structure": "a calculated one from the Materials Project"}, "ground_state": {"method": "r²SCAN", "program": "our DFT code", "energy_above_hull_meV_per_atom": 0, "magnetic_order": "none"}, "run_times": {"this_property": ["Our DFT code, r²SCAN single point with Bader charges (28 atoms, 108 k-points): 15 s on 16 vCPUs (Intel Xeon)."]}}